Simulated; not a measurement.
{"property": "formation energy and charge levels of a defect in a 2D semiconductor or insulator", "host": "monolayer WSSe (Janus 2H)", "formula": "WSSe", "defect": "an adatom of F on the S face", "symbol": "F_ad", "series": ["Adatoms on the S face, in monolayer WSSe, with what is put in changing", "Monolayers with F as an adatom, with the host changing"], "method": "Plane-wave PAW DFT in our DFT code, on a free-standing monolayer that repeats only in its plane, with no symmetry and no vibrations. r²SCAN+rVV10 made 98 rough relaxations in a cell of 48 sites at one k-point, from different sites, remade bonds, random moves and net spins, and from the lowest neutral shapes among 120 relaxations in the learned potential PET-MAD and in another. r²SCAN+rVV10 relaxed the lowest few at each charge in the main cell of 108 sites at Γ, and HSE06, which has no dispersion here, relaxed the lowest few of those, and each charge's shape at the next. r²SCAN+rVV10 also tried HSE06's lowest. rev-vdW-DF2 relaxed only r²SCAN+rVV10's lowest, or failing that HSE06's. Each of these three functionals has its own lattice, which is held. Forces were brought under 0.025 eV/Å. The charges from −2 to +2 were tried. The screened hybrid is a single point on HSE06's structure. It is r²SCAN with a share of exact exchange that follows the sheet's calculated screening, from 7% at short range to 100% at long range. Spin–orbit coupling is only in the values that name it, which are single points with any moment along the normal. Each listed charge's lowest state in the main cell was tested by our DFT code's search for lower electronic states. A charged cell is corrected to a lone defect by our own form of the dielectric-slab correction (after Komsa and others, Phys. Rev. X 4, 031044), with r²SCAN+rVV10's static polarisabilities and the far atoms' potentials.", "lab_check_and_known_error": "This kind missed its lab check for levels, sites and ionisation energies, and passed it for the type of doping. The levels were measured by tunnelling in Mo and W dichalcogenides on substrates, while these sheets are free, and are themselves uncertain by 0.1 to 0.35 eV. With spin–orbit shifts added, HSE06's one-electron levels missed 21 measured depths by 0.30 eV on average (14% of the gap, against a mark of 10%), mostly by being shallower, and ordered 87% of clearly different pairs rightly. Its charge transition levels missed 12 by 0.29 eV (15%), the screened hybrid's by 0.27 (14%), and both ordered only 55% rightly. HSE06 had the measured type of doping in 24 of 26 cases, and the site, shape or spin in 10 of 14, some of them measured on thicker crystals, and two hosts' ionisation energies missed by 3% on average. Before doubtful measurements were set aside those were 25 of 29, 10 of 15 and, for three hosts, 6%. No formation energy was checked against a measurement. In r²SCAN+rVV10, and mostly in Mo and W dichalcogenides, a cell about twice as large moved formation energies and levels by 0.02 eV on average (under 1% of the mean energy or gap), though a shallow carrier's can move by 0.2. In that functional VASP repeated 49 formation energies to 0.02 eV on average (0.7% of their mean size), and 99 levels to under 0.01 eV (0.3% of the gap). In 59 cases from across this kind, a search with three times the starts found an HSE06 state that was over 0.1 eV lower (4% of a typical gap) at 10 of 195 charges, by up to 0.85 eV, though at none in a Mo or W dichalcogenide.", "definitions": "A defect counts as named while its guests stay near their sites and no other atom leaves its own by most of a bond. Other defects of the same atoms, such as swaps, weren't searched in full. Charge transition levels are thermodynamic, between the lowest shapes and spins found at each charge, and include the weakly screened energy of charging a sheet in vacuum. Of the band gaps, only the screened hybrid's and G₀W₀'s have that energy too, so a level just beyond another method's edge (a negative depth) can be inside a free sheet's gap. The screened hybrid's depths can be a few tenths of an eV too large, as its gap is mostly wider than G₀W₀'s and lacks spin–orbit coupling. A substrate or a dielectric would narrow the gap, and make donors and acceptors shallower. A carrier spreads over the cell if its mean weight on the outer half of the atoms is over 60% of that on all. A charge that is only such a carrier isn't counted, and a method that doesn't hold a charge has no value for its levels. A defect that is positive at mid-gap acts as a donor, and one that is negative as an acceptor, while a neutral one may still be a deep trap. There two charges are given where a level lies within 0.1 eV, and a neutral defect's spread carrier counts as given up. The screening length is 2π times the in-plane polarisability. One-electron levels are Kohn–Sham eigenvalues above that method's valence band, aligned by the far atoms with no charge correction. They're among the ten bands on either side of the last filled one, less those that spread over the cell. Without spin or spin–orbit coupling each holds two electrons. HSE06's solid reservoirs have r²SCAN+rVV10's cells, which are scaled to its own minimum unless they hold layers, chains or molecules. In a limit that is rich in one of the host's elements, the monolayer sets the other's, and no further compound is considered. A method in which the monolayer is unstable against its elements has no such limits. Heights count from the bent sheet, and nearest atoms are in Å from the defect's middle, with z along the normal. Moments are Hirshfeld's. A small v is a vacancy.", "notes": ["At the charge +2, r²SCAN+rVV10 didn't hold a further hole at the defect.", "At the charge -2, r²SCAN+rVV10 didn't hold a further electron at the defect."], "host_values": {"vacuum": "Energies count from the mean of the two faces' vacuum levels. In HSE06 that of the S face, at positive z, lies 0.74 eV above the Se face's.", "lattice_constants_Å": {"HSE06": [3.222], "r²SCAN+rVV10": [3.234], "rev-vdW-DF2": [3.238]}, "bonds_in_HSE06_Å": {"W–S": [2.41], "W–Se": [2.52]}, "band_gap_eV": {"HSE06": 2.24, "screened hybrid": 2.76, "r²SCAN+rVV10": 1.85, "rev-vdW-DF2": 1.74, "r²SCAN+rVV10 with spin–orbit coupling": 1.58, "G₀W₀ from r²SCAN, on HSE06's structure": 2.54}, "valence_band_from_the_vacuum_eV": {"HSE06": -5.82, "screened hybrid": -6.12, "r²SCAN+rVV10": -5.67, "rev-vdW-DF2": -5.64, "r²SCAN+rVV10 with spin–orbit coupling": -5.43}, "static_screening_length_in_r²SCAN+rVV10_Å": 41.2, "formation_energy_eV_per_formula_unit": {"HSE06": -2.31, "r²SCAN+rVV10": -2.05, "rev-vdW-DF2": -1.95}}, "formation_energy_when_neutral_eV": {"from F₂ gas": {"HSE06": -0.24, "r²SCAN+rVV10": -0.51, "rev-vdW-DF2": -0.56}}, "energy_released_as_the_free_neutral_atom_joins_the_sheet_eV": {"HSE06": 1.01, "r²SCAN+rVV10": 1.38, "rev-vdW-DF2": 1.74}, "charge_with_the_Fermi_level_at_mid_gap": {"HSE06": "0", "screened hybrid": "0", "r²SCAN+rVV10": "0", "rev-vdW-DF2": "0 or -1"}, "charges_stable_within_the_gap": {"HSE06": [1, 0, -1], "screened hybrid": [1, 0, -1]}, "charge_transition_levels": [{"transition": "(+1/0)", "from_the_vacuum_eV": {"HSE06": -5.02, "screened hybrid": -5.13, "r²SCAN+rVV10": -5.14, "rev-vdW-DF2": -5.26, "r²SCAN+rVV10 with spin–orbit coupling": -5.14}, "above_the_valence_band_eV": {"HSE06": 0.79, "screened hybrid": 0.98, "r²SCAN+rVV10": 0.52, "rev-vdW-DF2": 0.38, "r²SCAN+rVV10 with spin–orbit coupling": 0.28}, "below_the_conduction_band_eV": {"HSE06": 1.45, "screened hybrid": 1.78, "r²SCAN+rVV10": 1.33, "rev-vdW-DF2": 1.37, "r²SCAN+rVV10 with spin–orbit coupling": 1.29}}, {"transition": "(0/-1)", "from_the_vacuum_eV": {"HSE06": -4.45, "screened hybrid": -4.51, "r²SCAN+rVV10": -4.53, "rev-vdW-DF2": -4.68, "r²SCAN+rVV10 with spin–orbit coupling": -4.53}, "above_the_valence_band_eV": {"HSE06": 1.37, "screened hybrid": 1.61, "r²SCAN+rVV10": 1.14, "rev-vdW-DF2": 0.96, "r²SCAN+rVV10 with spin–orbit coupling": 0.9}, "below_the_conduction_band_eV": {"HSE06": 0.87, "screened hybrid": 1.15, "r²SCAN+rVV10": 0.71, "rev-vdW-DF2": 0.79, "r²SCAN+rVV10 with spin–orbit coupling": 0.68}}], "agreement_of_the_methods": "HSE06, r²SCAN+rVV10 and rev-vdW-DF2 agree on the sign of the formation energy from the elements, and span 0.32 eV, or 57% of the largest. HSE06, screened hybrid, r²SCAN+rVV10 and rev-vdW-DF2 agree on its charge at mid-gap, though a level lies close to there. From the vacuum, the 4 functionals' (+1/0) levels span 0.24 eV, or 11% of HSE06's gap. From the vacuum, the 4 functionals' (0/-1) levels span 0.23 eV, or 10% of HSE06's gap.", "states": [{"charge": 1, "method": "HSE06", "net_spin_μB": 0, "structure": "One F lies 1.41 Å beyond the sheet's outer plane of atoms, in line with a site of S along the normal, with 1 S at 1.59 Å.", "Bader_charges_e": ["F -0.67"], "one_electron_levels_in_the_gap_eV": {"HSE06": ["1.76: empty, 36% on W, 35% on S, 19% on Se, 10% on F"], "r²SCAN+rVV10 with spin–orbit coupling": ["1.02 (×2): empty"]}, "charge_correction_eV": 0.76, "nearest_atoms": ["F 0.00 0.00 3.03", "S 0.00 0.00 1.44", "W 0.00 -1.92 0.10", "W -1.67 0.97 0.11", "W 1.67 0.97 0.11", "S -1.63 -2.81 1.63", "S 1.63 -2.81 1.63", "S -3.25 0.00 1.63", "S 3.26 0.00 1.63", "S -1.62 2.83 1.63", "S 1.62 2.83 1.63"]}, {"charge": 0, "method": "HSE06", "net_spin_μB": 1, "structure": "One F lies 1.72 Å beyond the sheet's outer plane of atoms, leaning from its nearest atom, with 1 S at 1.85 Å.", "largest_moments_μB": ["F 0.31", "S 0.28", "W 0.14"], "Bader_charges_e": ["F -0.55"], "one_electron_levels_in_the_gap_eV": {"HSE06": ["0.27: up, filled, 41% on W, 37% on S, 13% on F, 9% on Se", "1.61: down, empty, 35% on W, 33% on S, 20% on F, 12% on Se"], "r²SCAN+rVV10 with spin–orbit coupling": ["0.13: filled", "0.88: empty"]}, "nearest_atoms": ["F 0.00 0.00 3.34", "S -0.52 0.30 1.59", "S 1.07 -2.49 1.62", "S 2.69 0.31 1.62", "W 1.07 1.24 0.10", "W -0.54 -1.55 0.10", "S -2.16 -2.48 1.62", "S 1.07 3.11 1.62"]}, {"charge": -1, "method": "HSE06", "net_spin_μB": 0, "structure": "One F lies 1.68 Å beyond the sheet's outer plane of atoms, in a hollow, with 3 S at 2.47 and 2.49 (×2) Å. No covalent bond's length joins the F to the sheet.", "Bader_charges_e": ["F -0.77"], "one_electron_levels_in_the_gap_eV": {"HSE06": ["0.16: filled, 50% on W, 20% on S, 17% on F, 12% on Se"], "r²SCAN+rVV10 with spin–orbit coupling": ["0.05 (×2): filled", "0.12 (×4): filled"]}, "charge_correction_eV": 0.91, "nearest_atoms": ["F 0.00 0.00 3.28", "S 0.01 -1.82 1.62", "S -1.59 0.94 1.61", "S 1.60 0.94 1.61", "W -1.59 -0.91 0.08", "W 1.61 -0.91 0.08", "W 0.01 1.87 0.08"]}], "lowest_neutral_shapes_of_the_search": [{"method": "r²SCAN+rVV10, roughly, in the small cell", "above_the_lowest_eV": 0.0, "net_spin_μB": 1, "structure": "One F lies 1.71 Å beyond the sheet's outer plane of atoms, leaning from its nearest atom, with 1 S at 1.86 Å."}, {"method": "r²SCAN+rVV10, roughly, in the small cell", "above_the_lowest_eV": 1.12, "net_spin_μB": 1, "structure": "One F lies 1.03 Å beyond the sheet's outer plane of atoms, in line with a site of W along the normal, with 1 W at 2.18 Å."}], "run_times": ["r²SCAN+rVV10 single point in our DFT code (48 atoms): 16 s on 4 vCPUs (AMD EPYC).", "r²SCAN+rVV10 rough relaxations of the search, up to eight in turn, in our DFT code, 18 runs (49 atoms): 125 to 18,408 s each on 4 vCPUs (AMD EPYC, Intel Xeon).", "relaxations with a learned potential, and not DFT (49 atoms): 3 s on one shared H100.", "relaxations with the learned potential PET-MAD, and not DFT (49 atoms): 119 s on 16 vCPUs (AMD EPYC).", "r²SCAN+rVV10 single point in our DFT code, 5 runs (108 to 109 atoms): 44 to 155 s each on 16 vCPUs (AMD EPYC, AMD EPYC 9755).", "r²SCAN+rVV10 relaxation in our DFT code, 9 runs (109 atoms): 101 to 6,114 s each on 16 vCPUs (AMD EPYC, AMD EPYC 9755, Intel Xeon, Intel Xeon 6975P-C).", "HSE06 single point in our DFT code (108 atoms): 11 s on one H200.", "HSE06 relaxation in our DFT code, 7 runs (109 atoms): 14 to 39 s each on one H100.", "HSE06 search for a lower electronic state in our DFT code, 3 runs (109 atoms): 39 to 61 s each on one H100.", "r²SCAN+rVV10 search for a lower electronic state in our DFT code, 3 runs (109 atoms): 334 to 439 s each on 16 vCPUs (AMD EPYC, AMD EPYC 9755).", "screened hybrid single point in our DFT code (108 atoms): 29 s on one H200.", "screened hybrid single point with a search for a lower electronic state in our DFT code, 3 runs (109 atoms): 51 to 99 s each on one H100.", "rev-vdW-DF2 single point in our DFT code (108 atoms): 94 s on 16 vCPUs (Intel Xeon).", "rev-vdW-DF2 relaxation with a search for a lower electronic state in our DFT code, 3 runs (109 atoms): 95 to 558 s each on 16 vCPUs (AMD EPYC 9755, Intel Xeon, Intel Xeon 6975P-C).", "r²SCAN+rVV10 spin–orbit single point in our DFT code (108 atoms): 13 s on one H200.", "r²SCAN+rVV10 spin–orbit single point with a search for a lower electronic state in our DFT code, 3 runs (109 atoms): 22 to 39 s each on one H100."]}